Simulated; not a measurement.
{"formula": "RbLiSO4", "space_group": "P2_1/c", "property": "phonon spectrum", "method": {"name": "harmonic phonons by finite displacements in r²SCAN", "program": "The DFT code for the forces and phonopy 4.13 for the interpolation, with our own scripts for the force constants and sums", "known_error": "In our tests of r²SCAN on insulators without moments, the highest optical frequency at Γ, without any longitudinal shift, was typically 1.3% from the measured one (91 crystals) and the entropy at 298 K 1.2% (62), with nine in ten within about 6 and 4%, but one soft polar mode was 30% too low."}, "notes": ["The force constants are from frozen waves at 8 distinct wavevectors, on a superlattice that is at least 10 Å across.", "The LO–TO splitting is from Born charges and ε∞ found by perturbation theory with r²SCAN.", "The optical frequencies at Γ are without the shift of the longitudinal modes.", "The sums over the modes are given whether or not the crystal survives to each temperature, and leave out anharmonicity and thermal expansion.", "An instability between the calculated wavevectors could be missed, as could a weak one to a uniform strain.", "The Debye temperature is that of a Debye spectrum with the same mean frequency, and can lie far from the usual one, which rests on the sound waves.", "The dispersion's lines are in the reciprocal axes of the conventional cell, and run from Γ up to the wave that doubles the primitive cell. A point with * is interpolated, which is least sure for the lowest branches, and can make a real mode imaginary. At ζ = 0 the longitudinal modes have their shift for that direction.", "Wavevectors q are in the reciprocal axes of the conventional cell.", "The remaining notes are on the crystal's structure and ground state.", "The gap in r²SCAN is typically 20 to 30% too narrow, by our tests."], "values": {"has_imaginary_modes": false, "highest_frequency_cm-1": 1217, "optical_frequencies_at_gamma_cm-1": [31, 47, 55, 60, 61, 64, 64, 72, 78, 79, 80, 81, 82, 86, 95, 100, 100, 106, 109, 115, 118, 126, 129, 135, 137, 140, 150, 154, 164, 166, 179, 195, 200, 382, 383, 394, 404, 405, 408, 408, 421, 430, 432, 439, 450, 460, 470, 473, 476, 479, 480, 484, 486, 612, 614, 618, 619, 621, 626, 626, 626, 627, 634, 641, 653, 1003, 1005, 1006, 1007, 1097, 1101, 1110, 1113, 1114, 1117, 1127, 1148, 1152, 1177, 1188, 1193], "highest_longitudinal_frequency_at_gamma_cm-1": 1217, "frequencies_at_zone_boundary_cm-1": {"q = (0, 1/2, 0)": [33, 33, 37, 37, 52, 52, 59, 59, 64, 64, 76, 76, 80, 80, 84, 84, 87, 87, 101, 101, 104, 104, 118, 118, 129, 129, 135, 135, 148, 148, 157, 157, 171, 171, 201, 201, 383, 383, 407, 407, 408, 408, 423, 423, 429, 429, 452, 452, 466, 466, 473, 473, 482, 482, 487, 487, 614, 614, 620, 620, 625, 625, 626, 626, 631, 631, 648, 648, 1004, 1004, 1007, 1007, 1099, 1099, 1112, 1112, 1116, 1116, 1138, 1138, 1186, 1186, 1203, 1203], "q = (0, 0, 1/2)": [34, 34, 47, 47, 49, 49, 58, 58, 67, 67, 78, 78, 79, 79, 81, 81, 100, 100, 101, 101, 107, 107, 118, 118, 126, 126, 133, 133, 139, 139, 155, 155, 176, 176, 198, 198, 383, 383, 397, 397, 410, 410, 418, 418, 438, 438, 442, 442, 467, 467, 479, 479, 484, 484, 492, 492, 617, 617, 618, 618, 623, 623, 628, 628, 630, 630, 647, 647, 1005, 1005, 1006, 1006, 1105, 1105, 1106, 1106, 1122, 1122, 1151, 1151, 1185, 1185, 1189, 1189], "q = (0, 1/2, 1/2)": [38, 38, 46, 46, 52, 52, 63, 63, 68, 68, 70, 70, 82, 82, 84, 84, 98, 98, 102, 102, 102, 102, 118, 118, 122, 122, 135, 135, 143, 143, 143, 143, 178, 178, 199, 199, 385, 385, 397, 397, 409, 409, 418, 418, 437, 437, 448, 448, 467, 467, 476, 476, 487, 487, 488, 488, 616, 616, 618, 618, 626, 626, 627, 627, 632, 632, 644, 644, 1005, 1005, 1006, 1006, 1105, 1105, 1106, 1106, 1120, 1120, 1136, 1136, 1185, 1185, 1202, 1202], "q = (1/2, 0, 0)": [46, 52, 53, 55, 58, 64, 64, 64, 65, 68, 72, 78, 79, 80, 83, 89, 89, 100, 104, 106, 114, 118, 122, 123, 124, 137, 138, 140, 156, 162, 163, 172, 174, 178, 184, 189, 378, 386, 387, 392, 400, 401, 414, 416, 434, 436, 437, 452, 464, 466, 467, 475, 479, 488, 491, 491, 612, 613, 614, 615, 630, 632, 633, 634, 637, 639, 641, 643, 1005, 1005, 1006, 1007, 1113, 1114, 1120, 1123, 1132, 1132, 1144, 1145, 1164, 1164, 1178, 1192], "q = (1/2, 1/2, 0)": [53, 53, 55, 55, 61, 61, 64, 64, 68, 68, 74, 74, 77, 77, 85, 85, 92, 92, 102, 102, 112, 112, 123, 123, 132, 132, 138, 138, 162, 162, 166, 166, 176, 176, 187, 187, 382, 382, 392, 392, 399, 399, 415, 415, 435, 435, 447, 447, 461, 461, 473, 473, 485, 485, 495, 495, 611, 611, 616, 616, 629, 629, 634, 634, 637, 637, 641, 641, 1005, 1005, 1007, 1007, 1113, 1113, 1122, 1122, 1127, 1127, 1135, 1135, 1176, 1176, 1185, 1185], "q = (1/2, 0, 1/2)": [53, 53, 58, 58, 58, 58, 65, 65, 68, 68, 74, 74, 82, 82, 85, 85, 100, 100, 107, 107, 117, 117, 124, 124, 138, 138, 141, 141, 148, 148, 160, 160, 175, 175, 188, 188, 381, 381, 389, 389, 403, 403, 410, 410, 440, 440, 445, 445, 461, 461, 478, 478, 483, 483, 487, 487, 610, 610, 614, 614, 629, 629, 635, 635, 641, 641, 642, 642, 1006, 1006, 1006, 1006, 1120, 1120, 1125, 1125, 1131, 1131, 1142, 1142, 1164, 1164, 1181, 1181], "q = (1/2, 1/2, 1/2)": [56, 56, 57, 57, 63, 63, 65, 65, 73, 73, 73, 73, 77, 77, 78, 78, 99, 99, 113, 113, 121, 121, 126, 126, 133, 133, 135, 135, 148, 148, 156, 156, 178, 178, 188, 188, 383, 383, 390, 390, 405, 405, 409, 409, 440, 440, 445, 445, 466, 466, 472, 472, 488, 488, 489, 489, 611, 611, 613, 613, 628, 628, 634, 634, 639, 639, 641, 641, 1006, 1006, 1006, 1006, 1121, 1121, 1121, 1121, 1130, 1130, 1133, 1133, 1176, 1176, 1180, 1180]}, "dispersion_cm-1": {"(ζ, 0, 0)": {"ζ = 0": [0, 0, 0, 31, 47, 55, 60, 61, 64, 64, 72, 78, 79, 81, 81, 82, 86, 95, 99, 106, 107, 115, 118, 126, 129, 129, 135, 137, 140, 150, 154, 164, 166, 179, 195, 200, 382, 383, 394, 405, 408, 408, 411, 423, 430, 439, 447, 450, 460, 473, 476, 476, 479, 480, 484, 506, 613, 614, 618, 619, 622, 626, 626, 626, 634, 637, 641, 653, 1003, 1005, 1006, 1007, 1101, 1102, 1110, 1113, 1117, 1127, 1148, 1152, 1174, 1188, 1189, 1193], "ζ = 1/4*": [28, 35, 49, 53, 58, 61, 64, 64, 68, 70, 74, 75, 78, 80, 84, 91, 93, 99, 103, 105, 108, 114, 117, 123, 131, 138, 139, 140, 141, 144, 146, 163, 168, 176, 191, 198, 381, 381, 392, 396, 401, 406, 419, 424, 433, 438, 440, 453, 460, 469, 471, 475, 478, 483, 489, 498, 610, 613, 614, 615, 626, 628, 629, 631, 635, 640, 644, 648, 1004, 1005, 1006, 1007, 1107, 1109, 1117, 1125, 1125, 1129, 1143, 1147, 1172, 1173, 1184, 1190], "ζ = 1/2": [46, 52, 53, 55, 58, 64, 64, 64, 65, 68, 72, 78, 79, 80, 83, 89, 89, 100, 104, 106, 114, 118, 122, 123, 124, 137, 138, 140, 156, 162, 163, 172, 174, 178, 184, 189, 378, 386, 387, 392, 400, 401, 414, 416, 434, 436, 437, 452, 464, 466, 467, 475, 479, 488, 491, 491, 612, 613, 614, 615, 630, 632, 633, 634, 637, 639, 641, 643, 1005, 1005, 1006, 1007, 1113, 1114, 1120, 1123, 1132, 1132, 1144, 1145, 1164, 1164, 1178, 1192]}, "(0, ζ, 0)": {"ζ = 0": [0, 0, 0, 31, 47, 57, 61, 61, 64, 64, 72, 79, 80, 81, 82, 82, 86, 95, 100, 103, 109, 115, 118, 119, 126, 129, 135, 140, 140, 150, 154, 166, 166, 179, 195, 200, 382, 383, 404, 404, 408, 408, 421, 424, 430, 432, 439, 460, 466, 470, 473, 476, 479, 482, 484, 486, 613, 614, 619, 621, 621, 626, 626, 627, 628, 638, 641, 653, 1003, 1005, 1006, 1007, 1097, 1101, 1110, 1113, 1114, 1117, 1148, 1152, 1173, 1177, 1193, 1217], "ζ = 1/4*": [17, 24, 35, 35, 47, 49, 59, 61, 63, 67, 74, 76, 79, 82, 83, 84, 84, 94, 102, 102, 107, 109, 115, 121, 127, 129, 133, 139, 143, 149, 154, 163, 168, 175, 198, 201, 382, 383, 405, 406, 408, 408, 421, 424, 429, 430, 444, 459, 464, 469, 472, 475, 480, 484, 484, 487, 613, 614, 619, 621, 623, 626, 626, 628, 628, 635, 644, 651, 1003, 1004, 1006, 1007, 1098, 1100, 1111, 1113, 1115, 1117, 1142, 1145, 1179, 1187, 1192, 1213], "ζ = 1/2": [33, 33, 37, 37, 52, 52, 59, 59, 64, 64, 76, 76, 80, 80, 84, 84, 87, 87, 101, 101, 104, 104, 118, 118, 129, 129, 135, 135, 148, 148, 157, 157, 171, 171, 201, 201, 383, 383, 407, 407, 408, 408, 423, 423, 429, 429, 452, 452, 466, 466, 473, 473, 482, 482, 487, 487, 614, 614, 620, 620, 625, 625, 626, 626, 631, 631, 648, 648, 1004, 1004, 1007, 1007, 1099, 1099, 1112, 1112, 1116, 1116, 1138, 1138, 1186, 1186, 1203, 1203]}, "(0, 0, ζ)": {"ζ = 0": [0, 0, 0, 31, 47, 55, 60, 64, 64, 67, 72, 78, 79, 81, 82, 83, 86, 98, 99, 107, 109, 115, 115, 118, 126, 129, 135, 137, 143, 150, 154, 164, 166, 179, 195, 200, 382, 383, 394, 405, 408, 408, 410, 429, 430, 437, 439, 450, 460, 473, 476, 479, 480, 484, 484, 503, 614, 618, 618, 619, 621, 626, 626, 626, 631, 634, 641, 653, 1003, 1005, 1006, 1007, 1100, 1101, 1110, 1113, 1117, 1127, 1148, 1152, 1177, 1188, 1190, 1193], "ζ = 1/4*": [19, 23, 37, 42, 48, 51, 60, 61, 64, 65, 74, 77, 78, 80, 83, 84, 92, 98, 100, 106, 107, 112, 113, 123, 127, 127, 136, 136, 139, 146, 146, 163, 172, 178, 196, 200, 382, 383, 394, 402, 406, 411, 412, 424, 435, 438, 439, 448, 461, 473, 476, 479, 483, 484, 485, 499, 615, 617, 618, 619, 622, 625, 627, 628, 630, 633, 643, 651, 1003, 1005, 1006, 1007, 1101, 1102, 1109, 1111, 1118, 1125, 1149, 1151, 1180, 1188, 1190, 1191], "ζ = 1/2": [34, 34, 47, 47, 49, 49, 58, 58, 67, 67, 78, 78, 79, 79, 81, 81, 100, 100, 101, 101, 107, 107, 118, 118, 126, 126, 133, 133, 139, 139, 155, 155, 176, 176, 198, 198, 383, 383, 397, 397, 410, 410, 418, 418, 438, 438, 442, 442, 467, 467, 479, 479, 484, 484, 492, 492, 617, 617, 618, 618, 623, 623, 628, 628, 630, 630, 647, 647, 1005, 1005, 1006, 1006, 1105, 1105, 1106, 1106, 1122, 1122, 1151, 1151, 1185, 1185, 1189, 1189]}}, "density_of_states": {"bin_width_cm-1": 100, "percent_of_modes": [22, 21, 0, 4, 19, 0, 14, 0, 0, 0, 5, 14, 0]}, "mean_frequency_cm-1": 450, "mean_frequency_by_element_cm-1": {"Rb": 75, "Li": 429, "S": 683, "O": 492}, "debye_temperature_of_the_mean_frequency_K": 864, "widest_gap_cm-1": 350, "branch_groups": [{"branches": 36, "range_cm-1": [0, 201], "kinetic_energy_percent": {"O": 54, "Rb": 33, "S": 11}}, {"branches": 20, "range_cm-1": [378, 514], "kinetic_energy_percent": {"Li": 53, "O": 46}}, {"branches": 12, "range_cm-1": [609, 653], "kinetic_energy_percent": {"O": 73, "S": 21}}, {"branches": 4, "range_cm-1": [1003, 1007], "kinetic_energy_percent": {"O": 98}}, {"branches": 8, "range_cm-1": [1097, 1152], "kinetic_energy_percent": {"O": 56, "S": 44}}, {"branches": 4, "range_cm-1": [1163, 1217], "kinetic_energy_percent": {"O": 57, "S": 43}}], "zero_point_energy_meV_per_atom": 83.8, "vibrational_free_energy_meV_per_atom": {"50 K": 83, "100 K": 80, "200 K": 67, "298 K": 47, "600 K": -46, "1000 K": -222}, "vibrational_entropy_J_per_K_mol_atoms": {"50 K": 3.3, "100 K": 8.5, "200 K": 16.3, "298 K": 22.5, "600 K": 36.1, "1000 K": 47.8}, "isochoric_heat_capacity_J_per_K_mol_atoms": {"50 K": 5.6, "100 K": 9.2, "200 K": 13.8, "298 K": 17.0, "600 K": 21.7, "1000 K": 23.6}, "isochoric_specific_heat_at_298_K_J_per_g_K": 0.63, "mean_on_site_force_constant_N_per_m": {"Rb": 34, "Li": 80, "S": 1261, "O": 361}, "rms_displacement_along_one_axis_at_298_K_Å": {"Rb": 0.148, "Li": 0.131, "S": 0.11, "O": 0.157}, "rms_displacement_along_one_axis_at_0_K_Å": {"Rb": 0.054, "Li": 0.082, "S": 0.047, "O": 0.072}, "rms_displacement_by_axis_at_298_K_Å": {"Rb": {"a": 0.154, "b": 0.136, "c": 0.159}, "Li": {"a": 0.131, "b": 0.132, "c": 0.13}, "S": {"a": 0.11, "b": 0.111, "c": 0.11}, "O": {"a": 0.145, "b": 0.162, "c": 0.16}}}, "structure": {"cell": {"a": 5.278, "b": 8.757, "c": 10.483, "beta": 119.88}, "sites": [["Rb", "4e", 0.0035, 0.0054, 0.2705], ["Li", "4e", 0.3343, 0.6804, 0.591], ["S", "4e", 0.3293, 0.2051, 0.076], ["O", "4e", 0.0444, 0.2353, 0.5503], ["O", "4e", 0.335, 0.0375, 0.0908], ["O", "4e", 0.3673, 0.2476, 0.9495], ["O", "4e", 0.4295, 0.7279, 0.788]], "relaxed_in": "r²SCAN", "starting_structure": "a measured one from the Crystallography Open Database"}, "ground_state": {"method": "r²SCAN", "program": "dft", "energy_above_hull_meV_per_atom": 0, "magnetic_order": "none"}, "notes_on_the_results": {"notes": ["The zone's boundary is listed only where a wave doubles the cell. The softest mode there has 45% of its kinetic energy on Rb, 39% on O and 13% on S. O moves furthest."]}, "run_times": {"this_property": ["r²SCAN single point (28 atoms, 32 k-points): 24 s on 4 vCPUs (AMD EPYC).", "r²SCAN single point, 191 runs: from 8 s (28 atoms, 32 k-points) to 28 s (56 atoms, 16 k-points) on 16 vCPUs, summing to 54 min.", "r²SCAN DFPT permittivity and Born charges with their ground state (28 atoms, 24 k-points, further k-points of its own for the field's response): 17 s on 16 vCPUs (AMD EPYC).", "phonopy, phonon spectrum and thermal properties from given force constants (28 atoms): 7 s on 4 vCPUs (AMD EPYC).", "phonopy, phonon density of states from given force constants (28 atoms): 3 s on 4 vCPUs (AMD EPYC).", "phonopy, phonon dispersion from given force constants (28 atoms): 1 s on 4 vCPUs (AMD EPYC).", "Together these used 15 vCPU-hours."]}}